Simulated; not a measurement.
{"formula": "CaTiTa(PO4)3", "space_group": "R3c", "property": "magnetic ground state among collinear orders", "method": {"name": "r²SCAN+U (U = 1.4 eV on Ti)", "program": "dft", "known_error": "On oxides and halides with a U in our tests, it told rightly whether a magnet has a net moment or is an antiferromagnet in 158 of 184, missed measured ordered moments by 0.3 μB on average, and gave an order to 10 of 11 that really have none. Its competing phases and elements may have used any of our builds. Put on one zero, their energies agreed within 0.13 meV per atom in nine of ten, but about one magnetic run in fifty ended in another state."}, "notes": ["The moments are spins alone, and a site's is that within a sphere whose radius is about 0.4 of its atom's shortest bond. That holds only a third to three quarters of a 4d or 5d ion's spin.", "The values with spin–orbit coupling rest on a further run, with no atom moved and the spins started along c. All the others leave it out.", "The magnetic orders were compared without spin–orbit coupling, which is strong on Ta, and can change which is lowest."], "caution": "Some of these results are doubtful; see the notes after them.", "structure": {"cell": {"a": 8.803, "c": 21.59}, "sites": [["Ca", "6a", 0, 0, -0.0009], ["Ti", "6a", 0, 0, 0.1435], ["Ta", "6a", 0, 0, 0.3521], ["P", "18b", 0.0026, 0.2937, 0.2467], ["O", "18b", 0.0072, 0.1993, 0.189], ["O", "18b", 0.0212, 0.1901, 0.9145], ["O", "18b", 0.14, 0.4645, 0.9734], ["O", "18b", 0.1642, 0.4774, 0.247]], "relaxed_in": "r²SCAN+U (U = 1.4 eV on Ti)", "starting_structure": "a calculated one from the Materials Project"}, "values": {"magnetic_order": "antiferromagnetic", "kind_of_order_is_decided_in_this_method": true, "net_moment_μB_per_formula_unit": 0.0, "site_moments_μB": {"Ti": [0.7, -0.7], "Ta": [0.38, -0.38]}, "with_spin_orbit": {"sizes_of_spin_moments_μB": {"Ti": 0.7, "Ta": 0.37}}, "without_it_on_the_same_k_points": {"sizes_of_spin_moments_μB": {"Ti": 0.7, "Ta": 0.38}}, "list_of_orders": [{"order": "the ground state's order (spins opposed in all of the Ta–Ti pairs at 4.50 Å and 1/3 at 5.16 Å)", "energy_meV_per_magnetic_atom": -13.0}, {"order": "spins opposed in all of the Ta–Ti pairs at 4.50 Å and half at 5.16 Å", "energy_meV_per_magnetic_atom": -12.3}, {"order": "spins opposed in all of the Ta–Ti pairs at 4.50 Å and none at 5.16 Å", "energy_meV_per_magnetic_atom": -12.2}, {"order": "Ta opposed to Ti (spins opposed in all of the Ta–Ti pairs at 4.50 Å and all at 5.16 Å)", "energy_meV_per_magnetic_atom": -11.7}, {"order": "parallel spins", "energy_meV_per_magnetic_atom": 0}]}, "ground_state": {"method": "r²SCAN+U", "program": "dft", "energy_above_hull_meV_per_atom": 65}, "notes_on_the_results": {"notes": ["By their coarse meshes of k-points, the list's energies can be several meV off.", "Spins are opposed in all of the Ta–Ti pairs at 4.50 Å and in 1/3 at 5.16 Å.", "This is the lowest state found from 14 collinear starts. The list's distances and energies, per Ti or Ta atom, are from rougher runs with fewer k-points, on the structure relaxed from parallel spins. With the full k-points, and relaxed only where that promised a gain, this state lies 12.9 meV per Ti or Ta atom below parallel spins. Relaxing this order promised next to no gain, so its structure is the one to which the parallel start relaxed. The list leaves out further states, from −11.4 up.", "The electrons with a U may settle in several states, and this is the lowest that a search found in this cell.", "The crystal has moments on Ta, which has no U, and in our tests on such compounds the gap in r²SCAN+U was typically a third of HSE06's."]}}